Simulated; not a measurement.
{"fragment": "CH3N(CH3)CHCHN(CH3)CH3", "formula": "C6H14N2", "face": "δ-Ni₂Si(100)", "about": "Part of a network of reactions for the thermal atomic layer deposition of Ni2Si on itself. The slab was cut from the crystal at rev-vdW-DF2's lattice (a = 5.016, b = 3.715, c = 7.040 Å), and is 6.9 Å thick, with its lowest 44% of atoms held and Ni outermost. In rev-vdW-DF2 it had the lowest surface energy, by only 1 to 3%, of 57 endings of 9 low-index faces that aren't polar, each in its smallest cell, at chemical potentials midway between those of the film's equilibria with its two neighbouring solids. In rev-vdW-DF2's tests of this slab with Cl, CO and an adatom, a finer k-mesh than the energies' moved an energy of adsorption by up to 0.007 eV (0.5%), a wider cell (where the site was the same) by 0.009 eV (0.7%), and more held layers by 0.07 eV (5.0%), where the percentages are of those energies' mean size. The film is taken to be this form of the crystal, though it may grow in another, or be amorphous.", "method": "Plane-wave PAW DFT. rev-vdW-DF2 made the structures and vibrations, from starts that learned potentials proposed, and r²SCAN+rVV10, optB88-vdW and RPBE are single points on those structures. optB88-vdW is close kin to rev-vdW-DF2, so their agreement shows little, and RPBE has no dispersion, so it binds large fragments too weakly. A star marks what is adsorbed. Each fragment is alone in its cell on a clean face, where a film that grows is crowded and rough. Energies are electronic, with no zero-point energy unless they say so. The slab is Ni48Si24, with its lowest 32 atoms held, in a cell of 1.05 nm² by 25 Å, with a dipole correction. Its k-mesh is 2×2 shifted for structures and 3×3 for energies, which are extrapolated from a Gaussian smearing of 0.2 eV. Each energy had a search for lower electronic states. rev-vdW-DF2's also tested for a magnet, and the other methods have spin only where it found one. Free molecules and solids were relaxed in rev-vdW-DF2 too, in cells and meshes of their own, and each method has one cutoff for them and the slab. Atoms count as bonded within 1.22 times the sum of their covalent radii plus 0.1 Å, and hollows of different stacking aren't told apart. Wavenumbers are with the slab held still, so by the reduced mass the stretch of a bond to one of its atoms is too low, by up to about half where that atom is much the lighter.", "search": "The learned potential PET-MAD relaxed 112 starts, which were made by docking it at random sites. It then tried 96 changes to the lowest. Another learned potential relaxed 144 more starts. DFT relaxed 5 of the proposed structures.", "known_errors": ["Against 9 binding energies of H, O and small molecules on Ru, Rh and Ir, derived from measurements, the mean absolute error was 0.33 eV (29% of the mean size) in rev-vdW-DF2, 0.49 (43%) in r²SCAN+rVV10, 0.33 (29%) in optB88-vdW and 0.29 (25%) in RPBE. In rev-vdW-DF2, all of them were too strong. RPBE's error is mostly that of NH₃ and two alkanes, which it binds too weakly or not at all. In rev-vdW-DF2, 7 differences between them of over 0.2 eV (0.61 on average) were 25% off, and 100% had the right sign. So rev-vdW-DF2 missed our pass mark (0.2 eV and 25%, with differences under 50% off and 85% right in sign). Trends between faces are barely tested. No measured case had a halogen, a precursor or a large ligand, or was on Mo or a compound.", "A random 75 early fragments were searched again, about three times as hard and from another seed. In rev-vdW-DF2 that found a state over 0.1 eV lower (3% of a mean formation energy) in 6 of them, by at most 0.8 eV. The larger ones among them had had about 50 to 65 starts on PET-MAD, where later ones have 112."], "adsorption_energy_eV": {"reaction": "CH3N(CH3)CHCHN(CH3)CH3(g) → CH3N(CH3)CHCHN(CH3)CH3*", "rev-vdW-DF2": -2.4, "r²SCAN+rVV10": -2.73, "optB88-vdW": -2.43, "RPBE": -0.69, "range": "2.04 eV, 99% of their mean size (0.33 eV without RPBE)", "signs": "agree"}, "formation_energy_eV": {"reaction": "6 CH4(g) + 2 NH3(g) → CH3N(CH3)CHCHN(CH3)CH3* + 8 H2(g)", "rev-vdW-DF2": 4.39, "r²SCAN+rVV10": 4.96, "optB88-vdW": 4.31, "RPBE": 7.35, "range": "3.04 eV, 58% of their mean size (0.65 eV without RPBE)", "signs": "agree"}, "desorption": {"about": "Whole, by detailed balance with an ideal gas, assuming that every collision sticks with no barrier, on 15 sites a nm². It may react sooner. The adsorbate's atoms vibrate harmonically on a rigid slab, with imaginary modes and those under 50 cm⁻¹ raised to that, which understates the entropy of what is loosely bound.", "°C": [200, 300, 400], "rev-vdW-DF2_zero_point_change_on_adsorbing_eV": 0.03, "free_energy_of_adsorption_at_10_Pa_eV": {"rev-vdW-DF2": [-0.93, -0.63, -0.34], "r²SCAN+rVV10": [-1.26, -0.96, -0.66], "optB88-vdW": [-0.96, -0.66, -0.37]}, "log10_rate_constant_per_s": {"rev-vdW-DF2": [-6.1, -1.7, 1.3], "r²SCAN+rVV10": [-9.5, -4.6, -1.1], "optB88-vdW": [-6.4, -2.0, 1.0], "range": [3.4, 2.9, 2.4]}, "unbound_at_this_structure_or_too_weakly_bound_for_a_rate_in": ["RPBE"]}, "in_rev-vdW-DF2": {"bonded": "N to 1 Ni; C to 1 Ni (×2)", "bonds_to_the_slab_Å": {"N5–Ni(s)": [2.08], "C10–Ni(s)": [2.05], "C12–Ni(s)": [2.12]}, "own_bonds_Å": {"C1–N5": 1.49, "N5–C6": 1.48, "N5–C10": 1.48, "C10–C12": 1.42, "C12–N14": 1.39, "N14–C15": 1.45, "N14–C19": 1.44, "C19–H20": 1.14}, "bader_charge_e": 0.07, "bader_charges_e": {"C1": 0.29, "N5": -0.92, "C6": 0.29, "C10": 0.16, "C12": 0.31, "N14": -1.04, "C15": 0.34, "C19": 0.36}, "work_function_eV": {"clean": 4.95, "with_it": 3.46}, "d_band_centre_of_the_bonded_atoms_when_clean_eV": -1.34, "largest_move_of_a_slab_atom_Å": 0.33, "wavenumbers_cm-1": "58 69 86 110 142 176 192 202 208 233 270 289 303 319 352 378 434 453 513 529 576 782 802 838 898 970 1006 1033 1054 1058 1081 1099 1126 1153 1199 1221 1232 1307 1323 1338 1380 1383 1402 1406 1418 1425 1428 1435 1440 1441 1451 1494 2464 2877 2884 2889 2976 2980 2994 2999 3023 3033 3036 3042 3070 3079", "poses_and_their_eV_above_it_on_the_structures_mesh": [["N to 1 Ni; C to 1 Ni (×2)", 0.0], ["C to 1 Ni (×2); N to 1 Ni", 0.04], ["N to 1 Ni (×2)", 0.18], ["N to 1 Ni (×2); C to 1 Ni (×2)", 0.33], ["N to 1 Ni (×2); C to 2 Ni; C to 1 Ni", 0.54]], "structure_Å": "C1 0.00 0.00 2.86; H2 -0.67 -0.78 2.47; H3 -0.35 0.32 3.86; H4 1.02 -0.41 2.93; N5 0.02 1.15 1.91; C6 0.93 2.18 2.46; H7 0.95 3.05 1.79; H8 1.95 1.76 2.50; H9 0.61 2.48 3.47; C10 -1.37 1.64 1.75; H11 -2.06 0.79 1.77; C12 -1.83 2.90 2.20; H13 -1.11 3.70 2.41; N14 -3.07 3.15 2.78; C15 -4.13 2.15 2.74; H16 -3.73 1.16 2.98; H17 -4.89 2.42 3.48; H18 -4.61 2.10 1.74; C19 -3.54 4.51 2.80; H20 -4.06 4.78 1.83; H21 -2.70 5.21 2.92; H22 -4.26 4.65 3.62; Ni(s) 0.69 0.45 0.08; Ni(s) -1.81 2.76 0.09"}, "run_times": ["a search for a fragment's poses with the learned potential PET-MAD (94 atoms): 686 s on 16 vCPUs (Intel Xeon).", "relaxations with a learned potential, and not DFT (94 atoms): 19 s on one shared H100.", "rev-vdW-DF2 relaxation of a slab, 6 runs (72 to 94 atoms): 23 to 327 s each on 16 vCPUs (AMD EPYC, Intel Xeon).", "rev-vdW-DF2 single point on a slab, with a search for lower electronic states, 3 runs (72 to 94 atoms): 17 to 309 s each on 16 vCPUs (AMD EPYC).", "r²SCAN+rVV10 single point on a slab, with a search for lower electronic states, 2 runs (72 to 94 atoms): 100 to 307 s each on 16 vCPUs (AMD EPYC, Intel Xeon).", "optB88-vdW single point on a slab, with a search for lower electronic states, 2 runs (72 to 94 atoms): 37 to 304 s each on 16 vCPUs (AMD EPYC, Intel Xeon).", "RPBE single point on a slab, with a search for lower electronic states, 2 runs (72 to 94 atoms): 30 to 54 s each on 16 vCPUs (AMD EPYC, Intel Xeon).", "rev-vdW-DF2 force constants of an adsorbate by finite differences in the DFT code, 4 runs (94 atoms): 492 to 831 s each on 16 vCPUs (AMD EPYC, Intel Xeon)."]}